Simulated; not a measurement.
{"formula": "Nb2CAs", "space_group": "P6_3/mmc", "property": "sound and Debye temperature", "units": {"Debye temperature": "K", "longitudinal speed of sound": "km/s", "transverse speed of sound": "km/s"}, "notes": ["The starting structure is a calculated one from the Materials Project, with 8 atoms in the primitive cell.", "A method without structure_from relaxed the crystal itself. Its time sums all of its runs on this crystal, with any search of magnetic orders. A method with structure_from starts from that ground state, whose runs its time leaves out, and so does one with relaxed_again_from, which then relaxes the crystal by its own method. Runs on elements and free atoms, which many crystals share, are mostly left out too. Machines differ, so like runs' times can differ severalfold. K-points are counted before symmetry."], "notes_on_several_methods": [{"methods": ["B3LYP, from the polycrystal's moduli", "PBE0, from the polycrystal's moduli", "r²SCAN0, from the polycrystal's moduli", "r²SCANh, from the polycrystal's moduli"], "note": "With unscreened exchange a metal's shear constants may be further off."}], "calculated": {"the local density approximation": [{"method": "LDA, from the elastic constants", "program": "our DFT code", "structure_from": "LDA", "calculation": "Christoffel's equation for sound", "values": {"longitudinal speed of sound": 7.07, "transverse speed of sound": 4.03, "Debye temperature": 551}, "vCPU_hours": 0.65, "longest_run": "Our DFT code, LDA relaxation in a fixed cell for the elastic constants (8 atoms, 2,646 k-points, 4 steps): 66 s on 16 vCPUs (Intel Xeon)"}], "GGAs": [{"method": "AM05, from the elastic constants", "program": "VASP 6.6.1", "structure_from": "AM05", "calculation": "Christoffel's equation for sound", "values": {"longitudinal speed of sound": 6.99, "transverse speed of sound": 3.99, "Debye temperature": 543}}, {"method": "BLYP, from the elastic constants", "program": "our DFT code", "structure_from": "BLYP", "calculation": "Christoffel's equation for sound", "values": {"longitudinal speed of sound": 6.58, "transverse speed of sound": 3.79, "Debye temperature": 505}, "vCPU_hours": 0.56, "longest_run": "Our DFT code, BLYP relaxation in a fixed cell for the elastic constants (8 atoms, 2,400 k-points, 5 steps): 49 s on 16 vCPUs (AMD EPYC)"}, {"method": "PBE, from the elastic constants", "program": "our DFT code", "structure_from": "PBE", "calculation": "Christoffel's equation for sound", "values": {"longitudinal speed of sound": 6.84, "transverse speed of sound": 3.92, "Debye temperature": 529}, "vCPU_hours": 0.54, "longest_run": "Our DFT code, PBE relaxation in a fixed cell for the elastic constants (8 atoms, 2,400 k-points, 5 steps): 51 s on 16 vCPUs (AMD EPYC)"}, {"method": "PBEsol, from the elastic constants", "program": "our DFT code", "structure_from": "PBEsol", "calculation": "Christoffel's equation for sound", "values": {"longitudinal speed of sound": 6.99, "transverse speed of sound": 3.99, "Debye temperature": 543}, "vCPU_hours": 0.74, "longest_run": "Our DFT code, PBEsol relaxation in a fixed cell for the elastic constants (8 atoms, 2,646 k-points, 5 steps): 80 s on 16 vCPUs (Intel Xeon)"}, {"method": "revPBE, from the elastic constants", "program": "our DFT code", "structure_from": "revPBE", "calculation": "Christoffel's equation for sound", "values": {"longitudinal speed of sound": 6.78, "transverse speed of sound": 3.9, "Debye temperature": 524}, "vCPU_hours": 0.5, "longest_run": "Our DFT code, revPBE relaxation in a fixed cell for the elastic constants (8 atoms, 2,400 k-points, 5 steps): 56 s on 16 vCPUs (AMD EPYC)"}, {"method": "RPBE, from the elastic constants", "program": "our DFT code", "structure_from": "RPBE", "calculation": "Christoffel's equation for sound", "values": {"longitudinal speed of sound": 6.75, "transverse speed of sound": 3.89, "Debye temperature": 522}, "vCPU_hours": 0.59, "longest_run": "Our DFT code, RPBE relaxation in a fixed cell for the elastic constants (8 atoms, 2,400 k-points, 5 steps): 74 s on 16 vCPUs (Intel Xeon)"}], "GGAs with dispersion forces": [{"method": "BEEF-vdW, from the elastic constants", "program": "VASP 6.6.1", "structure_from": "BEEF-vdW", "calculation": "Christoffel's equation for sound", "values": {"longitudinal speed of sound": 6.79, "transverse speed of sound": 3.91, "Debye temperature": 527}}, {"method": "optB86b-vdW, from the elastic constants", "program": "VASP 6.6.1", "structure_from": "optB86b-vdW", "calculation": "Christoffel's equation for sound", "values": {"longitudinal speed of sound": 6.94, "transverse speed of sound": 3.98, "Debye temperature": 539}}, {"method": "optB88-vdW, from the elastic constants", "program": "VASP 6.6.1", "structure_from": "optB88-vdW", "calculation": "Christoffel's equation for sound", "values": {"longitudinal speed of sound": 6.85, "transverse speed of sound": 3.93, "Debye temperature": 530}}, {"method": "PBE+D3, from the elastic constants", "program": "our DFT code", "structure_from": "PBE+D3", "calculation": "Christoffel's equation for sound", "values": {"longitudinal speed of sound": 6.98, "transverse speed of sound": 4.0, "Debye temperature": 544}, "vCPU_hours": 0.62, "longest_run": "Our DFT code, PBE+D3 relaxation in a fixed cell for the elastic constants (8 atoms, 2,646 k-points, 5 steps): 85 s on 16 vCPUs (Intel Xeon)"}, {"method": "rev-vdW-DF2, from the elastic constants", "program": "VASP 6.6.1", "structure_from": "rev-vdW-DF2", "calculation": "Christoffel's equation for sound", "values": {"longitudinal speed of sound": 6.91, "transverse speed of sound": 3.97, "Debye temperature": 537}}, {"method": "revPBE+D3, from the elastic constants", "program": "our DFT code", "structure_from": "revPBE+D3", "calculation": "Christoffel's equation for sound", "values": {"longitudinal speed of sound": 7.06, "transverse speed of sound": 4.05, "Debye temperature": 554}, "vCPU_hours": 0.46, "longest_run": "Our DFT code, revPBE+D3 relaxation in a fixed cell for the elastic constants (8 atoms, 2,646 k-points, 5 steps): 43 s on 16 vCPUs (AMD EPYC)"}, {"method": "rVV10, from the elastic constants", "program": "VASP 6.6.1", "structure_from": "rVV10", "calculation": "Christoffel's equation for sound", "values": {"longitudinal speed of sound": 6.71, "transverse speed of sound": 3.85, "Debye temperature": 515}}, {"method": "vdW-DF-cx, from the elastic constants", "program": "VASP 6.6.1", "structure_from": "vdW-DF-cx", "calculation": "Christoffel's equation for sound", "values": {"longitudinal speed of sound": 6.99, "transverse speed of sound": 4.0, "Debye temperature": 544}}, {"method": "vdW-DF2, from the elastic constants", "program": "VASP 6.6.1", "structure_from": "vdW-DF2", "calculation": "Christoffel's equation for sound", "values": {"longitudinal speed of sound": 6.41, "transverse speed of sound": 3.7, "Debye temperature": 488}}, {"method": "vdW-DF3-opt2, from the elastic constants", "program": "VASP 6.6.1", "structure_from": "vdW-DF3-opt2", "calculation": "Christoffel's equation for sound", "values": {"longitudinal speed of sound": 6.93, "transverse speed of sound": 3.98, "Debye temperature": 539}}], "meta-GGAs": [{"method": "LAK, from the elastic constants", "program": "VASP 6.6.1", "structure_from": "LAK", "calculation": "Christoffel's equation for sound", "values": {"longitudinal speed of sound": 6.93, "transverse speed of sound": 4.04, "Debye temperature": 542}}, {"method": "MS2, from the elastic constants", "program": "VASP 6.6.1", "structure_from": "MS2", "calculation": "Christoffel's equation for sound", "values": {"longitudinal speed of sound": 7.01, "transverse speed of sound": 4.03, "Debye temperature": 548}}, {"method": "OFR2, from the elastic constants", "program": "VASP 6.6.1", "structure_from": "OFR2", "calculation": "Christoffel's equation for sound", "values": {"longitudinal speed of sound": 7.0, "transverse speed of sound": 4.02, "Debye temperature": 544}}, {"method": "revTPSS, from the elastic constants", "program": "VASP 6.6.1", "structure_from": "revTPSS", "calculation": "Christoffel's equation for sound", "values": {"longitudinal speed of sound": 6.98, "transverse speed of sound": 4.02, "Debye temperature": 544}}, {"method": "r²SCAN+D3, from the elastic constants", "program": "our DFT code", "structure_from": "r²SCAN+D3", "calculation": "Christoffel's equation for sound", "values": {"longitudinal speed of sound": 7.1, "transverse speed of sound": 4.11, "Debye temperature": 557}, "vCPU_hours": 1.1, "longest_run": "Our DFT code, r²SCAN+D3 relaxation in a fixed cell for the elastic constants (8 atoms, 2,400 k-points, 4 steps): 2.0 min on 16 vCPUs (Intel Xeon)"}, {"method": "r²SCAN+D4, from the elastic constants", "program": "our DFT code", "structure_from": "r²SCAN+D4", "calculation": "Christoffel's equation for sound", "values": {"longitudinal speed of sound": 7.07, "transverse speed of sound": 4.08, "Debye temperature": 553}, "vCPU_hours": 1.1, "longest_run": "Our DFT code, r²SCAN+D4 relaxation in a fixed cell for the elastic constants (8 atoms, 2,400 k-points, 5 steps): 2.4 min on 16 vCPUs (Intel Xeon)"}, {"method": "r²SCAN+rVV10, from the elastic constants", "program": "our DFT code", "structure_from": "r²SCAN+rVV10", "calculation": "Christoffel's equation for sound", "values": {"longitudinal speed of sound": 7.08, "transverse speed of sound": 4.09, "Debye temperature": 554}, "vCPU_hours": 0.92, "longest_run": "Our DFT code, r²SCAN+rVV10 relaxation in a fixed cell for the elastic constants (8 atoms, 2,400 k-points, 5 steps): 82 s on 16 vCPUs (AMD EPYC)"}, {"method": "r²SCAN, from the elastic constants", "program": "our DFT code", "structure_from": "r²SCAN", "calculation": "Christoffel's equation for sound", "values": {"longitudinal speed of sound": 7.03, "transverse speed of sound": 4.06, "Debye temperature": 549}, "vCPU_hours": 0.85, "longest_run": "Our DFT code, r²SCAN relaxation in a fixed cell for the elastic constants (8 atoms, 2,400 k-points, 5 steps): 76 s on 16 vCPUs (AMD EPYC)"}, {"method": "r²SCAN, from the elastic constants", "program": "VASP 6.6.1", "structure_from": "r²SCAN", "calculation": "Christoffel's equation for sound", "values": {"longitudinal speed of sound": 7.03, "transverse speed of sound": 4.06, "Debye temperature": 549}}, {"method": "SCAN, from the elastic constants", "program": "VASP 6.6.1", "structure_from": "SCAN", "calculation": "Christoffel's equation for sound", "values": {"longitudinal speed of sound": 7.0, "transverse speed of sound": 4.04, "Debye temperature": 547}}], "hybrid functionals": [{"method": "B3LYP, from the polycrystal's moduli", "program": "our DFT code", "structure_from": "B3LYP", "calculation": "small strains in a hybrid", "notes": ["Our DFT code strained the relaxed crystal in B3LYP. Its stresses are corrected for a coarse k-mesh by runs of r²SCAN."], "values": {"Debye temperature": 559}, "vCPU_hours": 6.4, "longest_run": "Our DFT code, B3LYP relaxation in a fixed cell for the elastic constants (8 atoms, 192 k-points, 4 steps): 7.3 min on 16 vCPUs (Intel Xeon)", "notes_on_the_results": {"notes": ["With 243 k-points on the coarse mesh in place of 192, the bulk and shear moduli are 206 and 126 GPa, and single strains' stiffnesses move by up to 9%."]}}, {"method": "HSE06+D3, from the polycrystal's moduli", "program": "our DFT code", "structure_from": "HSE06+D3", "calculation": "small strains in HSE06", "notes": ["Our DFT code strained the relaxed crystal in HSE06+D3. Its stresses are corrected for a coarse k-mesh by runs of r²SCAN+rVV10."], "values": {"Debye temperature": 603}, "vCPU_hours": 5.4, "longest_run": "Our DFT code, HSE06+D3 relaxation in a fixed cell for the elastic constants (8 atoms, 192 k-points, 5 steps): 5.7 min on 16 vCPUs (Intel Xeon)", "notes_on_the_results": {"notes": ["With 243 k-points on the coarse mesh in place of 192, the bulk and shear moduli are 251 and 158 GPa, and single strains' stiffnesses move by up to 2%."]}}, {"method": "HSE06, from the polycrystal's moduli", "program": "our DFT code", "structure_from": "HSE06", "calculation": "small strains in HSE06", "notes": ["Our DFT code strained the relaxed crystal in HSE06. Its stresses are corrected for a coarse k-mesh by runs of r²SCAN."], "values": {"Debye temperature": 580}, "vCPU_hours": 5.6, "longest_run": "Our DFT code, HSE06 relaxation in a fixed cell for the elastic constants (8 atoms, 192 k-points, 5 steps): 5.6 min on 16 vCPUs (Intel Xeon)", "notes_on_the_results": {"notes": ["With 243 k-points on the coarse mesh in place of 192, the bulk and shear moduli are 230 and 143 GPa, and single strains' stiffnesses move by up to 2%."]}}, {"method": "HSEsol, from the polycrystal's moduli", "program": "our DFT code", "structure_from": "HSEsol", "calculation": "small strains in a hybrid", "notes": ["Our DFT code strained the relaxed crystal in HSEsol. Its stresses are corrected for a coarse k-mesh by runs of r²SCAN."], "values": {"Debye temperature": 590}, "vCPU_hours": 5.5, "longest_run": "Our DFT code, HSEsol relaxation in a fixed cell for the elastic constants (8 atoms, 192 k-points, 5 steps): 5.4 min on 16 vCPUs (Intel Xeon)", "notes_on_the_results": {"notes": ["With 243 k-points on the coarse mesh in place of 192, the bulk and shear moduli are 241 and 149 GPa, and single strains' stiffnesses move by up to 2%."]}}, {"method": "PBE0, from the polycrystal's moduli", "program": "our DFT code", "structure_from": "PBE0", "calculation": "small strains in a hybrid", "notes": ["Our DFT code strained the relaxed crystal in PBE0. Its stresses are corrected for a coarse k-mesh by runs of r²SCAN."], "values": {"Debye temperature": 594}, "vCPU_hours": 4.6, "longest_run": "Our DFT code, PBE0 relaxation in a fixed cell for the elastic constants (8 atoms, 192 k-points, 6 steps): 3.0 min on 16 vCPUs (AMD EPYC)", "notes_on_the_results": {"notes": ["With 243 k-points on the coarse mesh in place of 192, the bulk and shear moduli are 231 and 144 GPa, and single strains' stiffnesses move by up to 11%."]}}, {"method": "r²SCAN0, from the polycrystal's moduli", "program": "our DFT code", "structure_from": "r²SCAN0", "calculation": "small strains in a hybrid", "notes": ["Our DFT code strained the relaxed crystal in r²SCAN0. Its stresses are corrected for a coarse k-mesh by runs of r²SCAN."], "values": {"Debye temperature": 598}, "vCPU_hours": 5.6, "longest_run": "Our DFT code, r²SCAN0 relaxation in a fixed cell for the elastic constants (8 atoms, 192 k-points, 5 steps): 3.8 min on 16 vCPUs (AMD EPYC)", "notes_on_the_results": {"notes": ["With 243 k-points on the coarse mesh in place of 192, the bulk and shear moduli are 236 and 145 GPa, and single strains' stiffnesses move by up to 12%."]}}, {"method": "r²SCANh, from the polycrystal's moduli", "program": "our DFT code", "structure_from": "r²SCANh", "calculation": "small strains in a hybrid", "notes": ["Our DFT code strained the relaxed crystal in r²SCANh. Its stresses are corrected for a coarse k-mesh by runs of r²SCAN."], "values": {"Debye temperature": 574}, "vCPU_hours": 5.4, "longest_run": "Our DFT code, r²SCANh relaxation in a fixed cell for the elastic constants (8 atoms, 192 k-points, 5 steps): 5.3 min on 16 vCPUs (Intel Xeon)", "notes_on_the_results": {"notes": ["With 243 k-points on the coarse mesh in place of 192, the bulk and shear moduli are 224 and 138 GPa, and single strains' stiffnesses move by up to 5%."]}}]}}